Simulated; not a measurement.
{"material": "amorphous Si₄₄B₃₇P₁₉ oxide", "nominal_atomic_percent": {"B": 12.71, "O": 65.64, "P": 6.53, "Si": 15.12}, "how_its_cells_were_made": "The learned potential PET-MAD-S 1.6 cooled 6 melts of about 99 atoms (starting temperature 4300 to 4500 K) at 120 K/ps, with its pressure corrected to DFT's, to 45% of their starting temperature, and then to 300 K in a few ps. VASP, in r²SCAN+rVV10 without spin, then relaxed each glass's atoms and volume at 0 K. Springs kept the hot anions from pairing. So fast a quench leaves more disorder than a real glass has, and the composition may really crystallise or unmix.", "cell": "Number 6 of 6. One cell's values scatter about the glass's.", "atoms_in_the_cell": {"B": 12, "O": 63, "P": 6, "Si": 15}, "structure": {"method": "A learned potential's quench, last relaxed in r²SCAN+rVV10 by our DFT code.", "cubic_cell_side_angstrom": 11.15, "positions_angstrom": {"B": [[10.91, 8.81, 3.94], [1.09, 10.74, 8.94], [9.98, 6.39, 10.57], [10.95, 6.57, 5.26], [2.45, 9.44, 7.29], [9.19, 0.92, 7.12], [2.6, 3.12, 6.57], [1.76, 1.47, 3.42], [7.87, 3.4, 10.58], [10.48, 1.68, 3.48], [1.47, 5.4, 7.01], [4.84, 0.47, 8.89]], "O": [[9.15, 2.95, 10.5], [8.21, 8.84, 1.08], [2.03, 10.53, 10.2], [4.48, 10.29, 9.22], [4.0, 10.89, 0.5], [5.91, 0.87, 8.26], [4.61, 2.88, 3.54], [2.87, 1.01, 4.07], [6.83, 6.8, 1.31], [1.62, 5.9, 8.34], [3.43, 9.01, 2.14], [9.65, 6.68, 0.71], [10.09, 8.19, 2.86], [6.92, 2.79, 9.8], [5.15, 5.2, 4.63], [3.1, 7.86, 4.42], [2.68, 5.42, 0.51], [5.73, 8.92, 0.77], [6.88, 2.91, 7.08], [8.04, 4.23, 5.36], [5.63, 4.69, 2.05], [10.38, 5.22, 10.16], [0.55, 0.85, 9.05], [3.7, 7.17, 9.28], [7.54, 4.41, 0.3], [8.53, 1.24, 8.29], [7.3, 6.65, 4.86], [0.01, 3.31, 8.71], [10.1, 7.48, 9.64], [0.03, 9.68, 9.12], [1.89, 10.54, 7.79], [0.15, 7.82, 4.95], [1.76, 6.98, 2.33], [10.15, 9.86, 4.54], [10.45, 2.67, 2.51], [6.44, 5.32, 6.94], [8.61, 0.08, 6.24], [9.9, 5.91, 4.65], [1.73, 2.21, 7.05], [1.04, 9.29, 3.33], [5.38, 0.78, 4.93], [8.12, 5.11, 2.84], [3.76, 2.65, 5.98], [1.38, 7.75, 10.07], [2.37, 4.46, 6.62], [8.67, 4.51, 7.86], [10.85, 8.94, 0.37], [0.91, 4.71, 2.21], [0.51, 5.85, 6.21], [0.53, 1.22, 3.96], [7.55, 10.49, 4.06], [0.46, 3.12, 0.15], [3.19, 5.08, 3.01], [9.32, 1.18, 3.92], [5.43, 10.82, 2.56], [7.18, 7.82, 10.13], [1.86, 2.22, 2.25], [1.98, 8.17, 7.65], [4.97, 7.32, 6.18], [3.86, 1.22, 9.61], [3.47, 9.54, 6.42], [5.32, 9.3, 4.61], [10.41, 1.48, 6.86]], "P": [[7.0, 8.06, 0.39], [0.02, 8.51, 10.06], [2.2, 5.55, 1.88], [3.46, 10.97, 10.24], [7.61, 4.28, 6.88], [2.33, 7.19, 8.83]], "Si": [[7.11, 1.97, 8.41], [8.39, 5.53, 4.38], [4.19, 8.5, 5.41], [2.29, 8.34, 3.09], [4.66, 4.45, 3.3], [4.15, 1.81, 4.66], [7.08, 5.22, 1.6], [0.63, 3.16, 1.74], [10.57, 3.62, 10.16], [8.99, 10.91, 4.68], [0.39, 1.97, 7.91], [9.7, 8.18, 1.36], [5.96, 10.67, 4.09], [5.94, 6.17, 5.63], [4.67, 9.83, 1.57]]}}, "density": {"method": "The volume that VASP's r²SCAN+rVV10 gave after the learned potential's quench.", "known_error": "It was 4% from the measured density (root mean square) in 45 oxide glasses and dense films.", "g_per_cm3": 2.09}, "thermal_conductivity": {"method": "Calculated by the harmonic theory of Allen and Feldman, in r²SCAN+rVV10 without spin, by our plane-wave PAW DFT code. That relaxed the cell's atoms again at its volume, to 0.003 eV/Å, and found its force constants by perturbation theory, at 500 eV and Γ. They were interpolated to 4×4×4 wavevectors, with the long-ranged forces of the Born charges. A mode's diffusivity sums its couplings to the others by the heat flux, and we gave that sum's delta function a Gaussian's standard deviation of 1.7 meV, which is four spacings of the lower half of the modes. The modes have Bose–Einstein statistics, and the structure is frozen at every temperature. Anharmonicity, the long free paths of sound waves, any electrons' heat and a film's interfaces are left out.", "known_error": "It usually reads low, and it failed its check on films. For about 55 bulk oxide glasses at room temperature, it gave a median 0.8 of the measured value, and 0.65 to 1.1 for eight in ten. About a quarter of those were measured as diffusivities, which we multiplied by our own heat capacities. For 19 oxide and nitride films the median was 0.8 too, but that range was 0.5 to 1.6, and it predicted the changes between one laboratory's films no better than assuming none. In–Zn and In–Ga–Zn oxides read 0.45 to 0.75, and no oxide of Hf or Zr could be checked. Other temperatures are nearly unchecked, and the cold values can be much lower still, as Si₃N₄'s was at 100 K.", "at_300_k_w_per_m_k": 0.704, "along_x_y_and_z_at_300_k_w_per_m_k": [0.796, 0.674, 0.641], "by_temperature_w_per_m_k": {"100 K": 0.354, "150 K": 0.483, "200 K": 0.578, "250 K": 0.649, "300 K": 0.704, "400 K": 0.782, "500 K": 0.834, "600 K": 0.869}}, "dielectric_response": {"method": "Perturbation theory in r²SCAN+rVV10 by our DFT code, on a shifted 2×2×2 mesh, with the ions' part from the harmonic modes at Γ. One soft mode can dominate that part in a cell.", "known_error": "These weren't themselves checked against measurements. In 356 oxide cells both constants were a median 2% above those of a method in VASP, whose static constant erred by about 25% against measured oxides. That one was 1.6 to 1.8 times too high for five of nine films with much La or Zr, and only 0.4 to 0.6 of the four highest measured constants, those of Nb₂O₅, SrTa₂O₆, LaLuO₃ and a bismuth borate.", "electronic_dielectric_constant": 2.13, "static_dielectric_constant": 3.73, "mean_born_charges_e": {"B": 2.29, "O": -1.53, "P": 3.25, "Si": 3.29}}, "run_times": ["r²SCAN+rVV10 relaxation, perturbation theory with a field and Allen–Feldman sums in our DFT code (96 atoms): 300 s on 16 vCPUs (AMD EPYC)."]}